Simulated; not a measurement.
{"property": "hyperfine couplings of a paramagnetic defect, as ESR and ENDOR would see them", "host": "monoclinic HfO₂", "formula": "HfO2", "defect": "N on a site of O next to Si on a site of Hf", "symbol": "N_O–Si_Hf", "charge": 0, "spin_S": "1/2", "lies_on": "site 1 of O's 2 kinds (4 Hf at a mean 2.20 Å in the crystal)", "method": "Every coupling is calculated by DFT, and not measured, in the plane-wave PAW program VASP 6.6.1 (a patched build), with the tensors as in Szász, Hornos, Marsman and Gali (Phys. Rev. B 88, 075202). Each is under its method's name: the screened hybrid HSE06; DD-PBE0, an unscreened hybrid with a share of 1/ε∞ = 0.22 of exact exchange (with ε∞ from r²SCAN in our DFT code); the meta-GGA r²SCAN; or the GGA PBEsol. With less exact exchange a trapped carrier tends to spread further. The cell has 144 sites, on r²SCAN's lattice from our DFT code, with the Γ point alone, a cutoff of 400 eV and the PAW files Hf_sv, N, O and Si_GW. The starting structure and the spin came from an earlier search over sites, shapes and spins, in r²SCAN and HSE06 in our DFT code. HSE06 relaxed it at that spin, aiming at forces under 0.05 eV/Å. Each method was then made self-consistent at that one structure and spin, from HSE06's orbitals. The contact term includes VASP's perturbative term for the core's polarisation at N and O, which VASP finds with a GGA's potential in every method. It leaves out the frozen core's polarisation at Hf and Si. No quadrupole coupling is given for Hf, as the field gradient there depends too much on the PAW file or on spin–orbit coupling. The calculation is scalar-relativistic, with no spin–orbit coupling, and so has no g shift and no orbital term. It has no vibrations either. Nuclear spins, moments and abundances are from EasySpin's table, after Stone (IAEA INDC(NDS)-0658 and 0650).", "lab_check": "For nuclei other than transition-metal guests' own, the method passed its check against 73 measured couplings of 45 centres: HSE06's median error in a coupling's size was 7%, with 65 within 30%. DD-PBE0's was 7%, r²SCAN's 10% and PBEsol's 19%. HSE06's median error in 16 measured quadrupole couplings' sizes was 8%, and 58 of 71 centres had the point group of their source's model. Signs weren't checked, and many of the measured values were read from abstracts or from others' tables. Another 8 measured centres have no finished calculation.", "known_error": "In tests in HSE06 on a few centres, the largest coupling of the atom with the most spin changed by up to 7% in a cell twice as large (5 centres, in SiC, AlN, Si₃N₄ and HfO₂), by up to 3% with a higher cutoff and finer grids (9 centres), and by under 1% when relaxed further (10). In the first two of those tests, weaker couplings changed by up to 11% and 6%. All of those were at the Γ point. For five more centres in smaller cells of InGaZnO₄, In₂O₃ and ZnO, three of them at a mean-value point, the higher cutoff and finer grids changed none by over 4%. In narrower gaps the spin reaches further, and the errors are larger: for Se⁺ in Si, in PBEsol, 512 sites on a mesh changed the nearest Si's coupling by about 20%, and a weaker one by over a factor of two. Each PAW file was tested on a few small radicals or free ions, against all-electron X2C in PySCF in the same functional, with the coupling's operator by our own code. Each isotope below has VASP's error in a for the worst test with s-like spin, and for the worst with pure p or d spin, whose a comes from polarisation alone, where there was such a test. Those errors are percentages of the all-electron HSE06 value, and a positive one lies on the side away from zero. With p or d spin, much of r²SCAN's and PBEsol's difference from HSE06 in a is this error in the core's treatment, so b and the atoms' spins compare the functionals more fairly. The field gradients weren't tested in that way. Quadrupole couplings of B, Zn, Ga, Ge and In may be somewhat off. Searching 61 defects again, with three times the random moves, found a lower state at 7 of their 183 stable charges (4%).", "definitions": "Couplings are for H = S·A·I, with the state's whole spin S, and include the sign of the isotope's magnetic moment. The isotropic part a is the contact term. The axial part b is half of the dipolar principal value of largest size, so an axial tensor has a + 2b along its axis and a − b across it. At g = 2, 28.0 MHz splits a line by 1 mT. Vzz is the electric field gradient's principal value of largest size, and η is |Vxx − Vyy|/|Vzz|. In the methods other than HSE06, b and Vzz are from the principal values whose axes lie nearest to HSE06's. An atom's spin is the net spin, in electrons, of all the space that is nearer to it than to any other atom, so a vacancy's is shared among its neighbours. The parts by angular momentum are those within its PAW sphere, which misses much of a diffuse orbital and can take in some of a neighbour's. Places are in Å from the defect's middle. They and the axes are in the Cartesian frame of the primitive cell below. A small v is a vacancy.", "notes": ["In the search this charge was never the lowest, at any Fermi level in the gap, so it would be seen only out of equilibrium, as after light or irradiation."], "structure_in_HSE06": {"in_words": "One Si lies 0.56 Å from a 7-fold site of Hf, with 3 O at 1.65 to 1.71 Å and 1 N at 1.77 Å. One N lies 0.62 Å from a 4-fold site of O, with 1 Si at 1.77 Å, 3 Hf at 2.38 to 2.78 Å and 6 O at 2.39 to 2.97 Å. Those two atoms are 1.77 Å apart.", "atoms_as_element_x_y_z_spin": ["Si 0.53 0.49 0.52 0.00", "N -0.53 -0.49 -0.52 0.77", "O 1.79 -0.55 0.77 0.02", "O 1.12 1.85 -0.21 0.00", "O 0.62 1.04 2.14 0.00", "Hf -2.21 -2.01 0.20 0.00", "O -1.29 1.67 -1.23 0.15", "Hf -1.82 0.13 -2.50 0.00", "O -1.27 -1.19 1.90 0.01", "Hf 0.46 -2.55 -2.09 0.00", "O -2.88 -1.41 -1.73 0.00", "O -1.77 1.71 1.63 0.00", "O -0.26 -1.06 -3.42 0.00", "Hf 2.46 0.04 2.74 0.00"]}, "spin_on_all_atoms_by_element": {"HSE06": {"Hf": 0.01, "N": 0.77, "O": 0.22, "Si": 0.0}, "DD-PBE0": {"Hf": 0.01, "N": 0.77, "O": 0.22, "Si": 0.0}, "r²SCAN": {"Hf": 0.01, "N": 0.75, "O": 0.24, "Si": -0.01}, "PBEsol": {"Hf": 0.02, "N": 0.67, "O": 0.31, "Si": 0.0}}, "isotopes": {"¹⁴N": {"I": "1", "γ/2π_MHz/T": 3.078, "Q_barn": 0.02044, "natural_abundance_percent": 99.632, "tests_on_radicals": {"with s-like spin": {"all_electron_a_in_HSE06_MHz": 127, "VASP's_error_percent": {"HSE06": 2, "r²SCAN": 13, "PBEsol": 5}}, "with pure p spin": {"all_electron_a_in_HSE06_MHz": 26.2, "VASP's_error_percent": {"HSE06": 6, "r²SCAN": 67, "PBEsol": 22}}, "VASP's_error_in_b_in_HSE06_percent": 3}}, "²⁹Si": {"I": "1/2", "γ/2π_MHz/T": -8.465, "natural_abundance_percent": 4.6832, "tests_on_radicals": {"with s-like spin": {"all_electron_a_in_HSE06_MHz": -416, "VASP's_error_percent": {"HSE06": 1, "r²SCAN": -5, "PBEsol": 2}}, "with pure p spin": {"all_electron_a_in_HSE06_MHz": -145, "VASP's_error_percent": {"HSE06": 3, "r²SCAN": -15, "PBEsol": 8}}, "VASP's_error_in_b_in_HSE06_percent": -1}}, "¹⁷O": {"I": "5/2", "γ/2π_MHz/T": -5.774, "Q_barn": -0.0256, "natural_abundance_percent": 0.038, "tests_on_radicals": {"with s-like spin": {"all_electron_a_in_HSE06_MHz": -275, "VASP's_error_percent": {"HSE06": 3, "r²SCAN": 15, "PBEsol": 6}}, "with pure p spin": {"all_electron_a_in_HSE06_MHz": -58.8, "VASP's_error_percent": {"HSE06": 5, "r²SCAN": 69, "PBEsol": 19}}, "VASP's_error_in_b_in_HSE06_percent": 2}}, "¹⁷⁷Hf": {"I": "7/2", "γ/2π_MHz/T": 1.728, "Q_barn": 3.37, "natural_abundance_percent": 18.6, "tests_on_radicals": {"with pure d spin": "none", "with s-like spin": {"all_electron_a_in_HSE06_MHz": 511, "VASP's_error_percent": {"HSE06": 10, "r²SCAN": 10, "PBEsol": 12}}, "VASP's_error_in_b_in_HSE06_percent": -7}}}, "about_the_shells": "No symmetry was imposed on the runs. The approximate point group has those of the crystal's operations that keep the nearby atoms within 0.07 Å (0.2 Å in a flexible network, if its bonds match), and the main spins and their couplings within 15%, in HSE06 or on a mesh if one was run. Spins and tensors are averaged over it, since the supercell and its k-point often have less symmetry than the defect. Where they split like nuclei by more than that, the group found is too low. A shell is the nuclei of one element that lie about as far from the defect's middle and whose principal values match within about 5% of the largest, by symmetry or by chance. Its values are their mean, and its place, neighbours and axis are those of one of them. Only the defect's own atoms, those with the most spin and the most strongly coupled are given, and none that lies nearly as close to the defect's image in the next cell. The values are for one frozen structure, whose spin can be gathered on fewer atoms than ESR finds. A real centre that hops or tunnels between like distortions shows their average, and one on another of the host's sites may differ.", "approximate_point_group": "C1", "shells": [{"nucleus": "¹⁴N", "count": 1, "role": "the defect's own and the one with the most spin in HSE06", "place_Å": "-0.53 -0.49 -0.52", "neighbours": "1 Si at 1.77 Å and 3 Hf at 2.38 to 2.78 Å", "spin_on_each_atom": {"HSE06": 0.774, "DD-PBE0": 0.766, "r²SCAN": 0.751, "PBEsol": 0.671}, "spin_in_its_sphere_in_HSE06": {"s": 0.019, "p": 0.497}, "isotropic_a_MHz": {"HSE06": 25.5, "DD-PBE0": 24.5, "r²SCAN": 48.5, "PBEsol": 20.1}, "core's_part_of_a_in_HSE06_MHz": -36.2, "axial_b_MHz": {"HSE06": 35.6, "DD-PBE0": 35.3, "r²SCAN": 35.3, "PBEsol": 30.6}, "principal_values_in_HSE06_MHz": [96.7, -10.6, -9.49], "axis_of_b_in_HSE06": "-0.51 0.80 -0.33", "quadrupole_coupling_eQVzz/h_MHz": {"HSE06": 4.82, "DD-PBE0": 4.78, "r²SCAN": 4.62, "PBEsol": 4.09}, "η_in_HSE06": 0.83}, {"nucleus": "²⁹Si", "count": 1, "role": "the defect's own", "place_Å": "0.53 0.49 0.52", "from_the_nearest_atom_with_the_most_spin_Å": 1.77, "neighbours": "3 O at 1.65 to 1.71 Å and 1 N at 1.77 Å", "spin_on_each_atom": {"HSE06": -0.004, "DD-PBE0": -0.004, "r²SCAN": -0.006, "PBEsol": -0.003}, "spin_in_its_sphere_in_HSE06": {"s": -0.005, "p": -0.007, "d": 0.004}, "isotropic_a_MHz": {"HSE06": 40.0, "DD-PBE0": 39.0, "r²SCAN": 40.2, "PBEsol": 34.6}, "axial_b_MHz": {"HSE06": 0.94, "DD-PBE0": 0.94, "r²SCAN": 0.89, "PBEsol": 1.0}, "principal_values_in_HSE06_MHz": [41.9, 39.6, 38.5], "axis_of_b_in_HSE06": "0.90 0.23 -0.37"}, {"nucleus": "¹⁷O", "count": 1, "place_Å": "-1.29 1.67 -1.23", "from_the_nearest_atom_with_the_most_spin_Å": 2.39, "neighbours": "3 Hf at 2.06 to 2.15 Å", "spin_on_each_atom": {"HSE06": 0.147, "DD-PBE0": 0.151, "r²SCAN": 0.158, "PBEsol": 0.192}, "spin_in_its_sphere_in_HSE06": {"s": 0.007, "p": 0.128}, "isotropic_a_MHz": {"HSE06": -51.2, "DD-PBE0": -49.9, "r²SCAN": -57.0, "PBEsol": -41.4}, "core's_part_of_a_in_HSE06_MHz": 20.9, "axial_b_MHz": {"HSE06": -25.0, "DD-PBE0": -25.5, "r²SCAN": -26.6, "PBEsol": -30.5}, "principal_values_in_HSE06_MHz": [-101, -26.4, -26.1], "axis_of_b_in_HSE06": "-0.35 0.79 -0.50", "quadrupole_coupling_eQVzz/h_MHz": {"HSE06": -1.28, "DD-PBE0": -1.31, "r²SCAN": -1.31, "PBEsol": -1.84}, "η_in_HSE06": 0.83}, {"nucleus": "¹⁷O", "count": 1, "place_Å": "1.79 -0.55 0.77", "from_the_nearest_atom_with_the_most_spin_Å": 2.65, "neighbours": "1 Si at 1.65 Å and 2 Hf at 2.07 to 2.16 Å", "spin_on_each_atom": {"HSE06": 0.018, "DD-PBE0": 0.018, "r²SCAN": 0.019, "PBEsol": 0.021}, "spin_in_its_sphere_in_HSE06": {"s": 0.001, "p": 0.014}, "isotropic_a_MHz": {"HSE06": -5.85, "DD-PBE0": -5.68, "r²SCAN": -6.37, "PBEsol": -4.18}, "core's_part_of_a_in_HSE06_MHz": 2.38, "axial_b_MHz": {"HSE06": -3.29, "DD-PBE0": -3.32, "r²SCAN": -3.67, "PBEsol": -3.62}, "principal_values_in_HSE06_MHz": [-12.4, -2.58, -2.53], "axis_of_b_in_HSE06": "0.89 0.23 0.40", "quadrupole_coupling_eQVzz/h_MHz": {"HSE06": -2.61, "DD-PBE0": -2.59, "r²SCAN": -2.42, "PBEsol": -2.32}, "η_in_HSE06": 0.47}, {"nucleus": "¹⁷O", "count": 1, "place_Å": "1.15 -3.13 -0.17", "from_the_nearest_atom_with_the_most_spin_Å": 3.16, "neighbours": "3 Hf at 2.04 to 2.12 Å", "spin_on_each_atom": {"HSE06": 0.014, "DD-PBE0": 0.015, "r²SCAN": 0.016, "PBEsol": 0.017}, "spin_in_its_sphere_in_HSE06": {"p": 0.01}, "isotropic_a_MHz": {"HSE06": -2.88, "DD-PBE0": -2.76, "r²SCAN": -3.64, "PBEsol": -1.91}, "core's_part_of_a_in_HSE06_MHz": 1.72, "axial_b_MHz": {"HSE06": -2.31, "DD-PBE0": -2.34, "r²SCAN": -2.62, "PBEsol": -2.54}, "principal_values_in_HSE06_MHz": [-7.5, -0.59, -0.54], "axis_of_b_in_HSE06": "-0.60 0.80 0.04", "quadrupole_coupling_eQVzz/h_MHz": {"HSE06": -0.7, "DD-PBE0": -0.68, "r²SCAN": -0.58, "PBEsol": -0.58}, "η_in_HSE06": 0.17}, {"nucleus": "¹⁷O", "count": 1, "place_Å": "-1.27 -1.19 1.90", "from_the_nearest_atom_with_the_most_spin_Å": 2.62, "neighbours": "3 Hf at 2.03 to 2.11 Å", "spin_on_each_atom": {"HSE06": 0.009, "DD-PBE0": 0.01, "r²SCAN": 0.011, "PBEsol": 0.015}, "spin_in_its_sphere_in_HSE06": {"p": 0.008}, "isotropic_a_MHz": {"HSE06": -3.18, "DD-PBE0": -3.19, "r²SCAN": -3.93, "PBEsol": -3.68}, "core's_part_of_a_in_HSE06_MHz": 1.28, "axial_b_MHz": {"HSE06": -1.94, "DD-PBE0": -1.98, "r²SCAN": -2.29, "PBEsol": -2.62}, "principal_values_in_HSE06_MHz": [-7.06, -1.44, -1.04], "axis_of_b_in_HSE06": "-0.60 0.11 0.79", "quadrupole_coupling_eQVzz/h_MHz": {"HSE06": -1.16, "DD-PBE0": -1.17, "r²SCAN": -1.24, "PBEsol": -1.19}, "η_in_HSE06": 0.71}, {"nucleus": "¹⁷⁷Hf", "count": 1, "place_Å": "-2.21 -2.01 0.20", "from_the_nearest_atom_with_the_most_spin_Å": 2.38, "neighbours": "6 O at 2.01 to 2.30 Å and 1 N at 2.38 Å", "spin_on_each_atom": {"HSE06": 0.001, "DD-PBE0": 0.001, "r²SCAN": 0.0, "PBEsol": 0.003}, "spin_in_its_sphere_in_HSE06": {"d": -0.002}, "isotropic_a_MHz": {"HSE06": -3.9, "DD-PBE0": -3.51, "r²SCAN": -5.0, "PBEsol": -0.68}, "axial_b_MHz": {"HSE06": 1.02, "DD-PBE0": 1.03, "r²SCAN": 1.0, "PBEsol": 1.09}, "principal_values_in_HSE06_MHz": [-5.26, -4.59, -1.86], "axis_of_b_in_HSE06": "0.91 -0.12 -0.40"}, {"nucleus": "¹⁷⁷Hf", "count": 1, "place_Å": "-1.82 0.13 -2.50", "from_the_nearest_atom_with_the_most_spin_Å": 2.44, "neighbours": "6 O at 2.03 to 2.23 Å and 1 N at 2.44 Å", "spin_on_each_atom": {"HSE06": 0.004, "DD-PBE0": 0.004, "r²SCAN": 0.004, "PBEsol": 0.006}, "spin_in_its_sphere_in_HSE06": {"p": 0.001}, "isotropic_a_MHz": {"HSE06": -0.74, "DD-PBE0": -0.75, "r²SCAN": -1.5, "PBEsol": 0.02}, "axial_b_MHz": {"HSE06": 2.66, "DD-PBE0": 2.67, "r²SCAN": 2.69, "PBEsol": 2.74}, "principal_values_in_HSE06_MHz": [4.58, -3.72, -3.07], "axis_of_b_in_HSE06": "0.54 -0.39 0.74"}], "agreement_between_methods": {"about": "Each is against HSE06. The overlap is 1 − Σ|s − s′|/Σ(|s| + |s′|) over all atoms, and is 1 where their spins are the same. The counts and the mean are over the shells above that have a principal value of 5 MHz or more in HSE06, and the mean is of the changes' sizes, in the principal value whose axis lies nearest to that of HSE06's largest. DD-PBE0 has nearly HSE06's share of exact exchange in this host, so their agreement is little test.", "DD-PBE0": {"overlap_of_the_atoms'_spins": 0.99, "shells_with_the_same_sign_of_a": "7 of 7", "same_strongest_shell": true, "mean_change_in_the_largest_principal_value_percent": 2}, "r²SCAN": {"overlap_of_the_atoms'_spins": 0.97, "shells_with_the_same_sign_of_a": "7 of 7", "same_strongest_shell": false, "mean_change_in_the_largest_principal_value_percent": 15}, "PBEsol": {"overlap_of_the_atoms'_spins": 0.9, "shells_with_the_same_sign_of_a": "7 of 7", "same_strongest_shell": true, "mean_change_in_the_largest_principal_value_percent": 19}}, "host_crystal": {"space_group": "P2_1/c", "primitive_cell_Å": ["5.1136 0.0000 -0.0068", "0.0000 5.1816 0.0000", "-0.8647 0.0000 5.2237"], "supercell_matrix": [[-1, 2, -1], [1, 2, 1], [2, -1, -1]], "nearest_image_Å": 12.4}, "run_times": ["a rough start in PBEsol or PBEsol+U, an HSE06 relaxation, and the couplings in HSE06 and then in the three other methods, in VASP (144 atoms): 12,320 s on 16 vCPUs (AMD EPYC)."]}